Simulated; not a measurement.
{"material": "amorphous Si₃₆N₃₅C₂₉ at 2.756 g/cm³", "nominal_atomic_percent": {"C": 29.0, "N": 35.0, "Si": 36.0}, "how_its_cells_were_made": "Learned potentials (NEPs) cooled 6 melts of about 100 atoms (starting temperature 4300 to 4600 K) at 9.4 to 150 K/ps, at the stated density. Of several coolings of each, the amorphous one of lowest energy was annealed by the learned potential PET-MAD. The amorphous ones were 6 from NEP89. VASP, in r²SCAN+rVV10 without spin, then relaxed each glass's atoms at 0 K. Springs hindered gas molecules from forming while it was hot. The density is an input. So fast a quench leaves far more dangling bonds than a real film has, and the composition may really crystallise or unmix.", "cell": "Number 4 of 6. One cell's values scatter about the glass's.", "atoms_in_the_cell": {"C": 30, "N": 36, "Si": 37}, "structure": {"method": "A learned potential's quench, last relaxed in r²SCAN+rVV10 by our DFT code.", "cubic_cell_side_angstrom": 10.468, "positions_angstrom": {"C": [[6.68, 1.6, 6.22], [1.7, 3.3, 9.77], [8.14, 7.04, 7.0], [9.43, 7.27, 10.29], [7.69, 2.35, 6.99], [6.0, 1.71, 0.3], [2.36, 7.6, 2.41], [8.27, 2.72, 1.08], [2.27, 1.24, 6.75], [3.63, 1.97, 8.59], [9.16, 3.03, 0.07], [7.42, 5.26, 5.35], [3.38, 8.24, 3.03], [7.31, 0.52, 3.23], [2.72, 0.88, 8.05], [1.35, 7.02, 1.94], [0.22, 7.76, 7.29], [5.56, 9.96, 1.9], [1.1, 1.08, 5.92], [7.24, 3.03, 8.1], [6.99, 2.32, 0.71], [6.86, 9.93, 2.41], [3.13, 2.87, 9.5], [9.51, 7.02, 6.58], [5.38, 1.47, 6.89], [7.16, 6.16, 6.39], [10.06, 6.21, 5.59], [7.18, 6.75, 1.42], [5.0, 2.15, 8.05], [5.9, 3.12, 8.51]], "N": [[3.61, 10.1, 0.27], [3.66, 9.83, 5.47], [9.01, 10.32, 5.33], [9.28, 8.55, 0.6], [1.27, 5.97, 9.4], [9.86, 4.16, 8.09], [10.09, 9.87, 2.75], [10.14, 1.54, 8.34], [2.19, 0.57, 3.16], [5.04, 5.79, 3.26], [4.54, 1.66, 4.33], [3.94, 8.66, 8.27], [9.92, 3.35, 5.49], [6.24, 9.21, 6.61], [4.53, 7.26, 5.82], [4.7, 4.56, 5.66], [9.75, 5.97, 0.71], [0.28, 9.23, 7.25], [6.83, 3.22, 3.62], [4.97, 4.73, 0.57], [1.91, 4.84, 6.86], [8.17, 9.95, 7.9], [2.48, 6.0, 4.72], [1.38, 8.8, 9.79], [9.05, 7.49, 3.08], [0.48, 0.79, 0.61], [9.15, 4.63, 3.14], [7.32, 5.2, 9.53], [4.83, 5.92, 8.41], [6.54, 7.92, 9.25], [3.75, 2.3, 1.74], [1.05, 8.83, 4.61], [1.88, 4.13, 0.67], [2.26, 3.18, 4.31], [4.49, 7.34, 0.52], [10.07, 1.87, 3.33]], "Si": [[9.14, 4.86, 4.91], [0.23, 9.96, 5.76], [4.56, 8.8, 6.54], [8.5, 3.07, 2.86], [4.85, 7.49, 9.24], [9.78, 10.29, 8.34], [0.64, 0.72, 2.32], [7.53, 10.36, 6.35], [4.6, 0.87, 1.04], [3.2, 2.04, 3.33], [6.26, 1.7, 4.19], [9.58, 2.71, 7.09], [10.44, 9.7, 10.39], [8.78, 6.01, 2.17], [8.02, 8.41, 1.91], [7.62, 6.79, 10.06], [3.92, 1.04, 5.87], [0.7, 2.43, 4.75], [5.65, 4.73, 9.41], [1.32, 6.38, 6.02], [1.1, 4.57, 8.38], [3.94, 6.78, 4.25], [6.0, 4.64, 4.38], [0.09, 8.25, 3.24], [7.31, 8.46, 7.82], [3.6, 3.66, 0.65], [5.42, 6.14, 1.54], [5.27, 5.94, 6.7], [2.9, 4.46, 5.43], [0.99, 5.65, 0.62], [4.3, 8.85, 1.31], [9.02, 0.37, 3.72], [0.52, 7.44, 9.08], [8.47, 4.0, 9.12], [2.8, 9.73, 9.19], [2.58, 9.58, 4.14], [0.21, 2.14, 9.96]]}}, "density": {"method": "It's an input.", "g_per_cm3": 2.76}, "pressure": {"method": "The static pressure at that density, in r²SCAN+rVV10 by our DFT code.", "known_error": "It was within 1.5 GPa of VASP's in 19 films. It depends on the quench, and isn't a prediction of a deposited film's stress.", "gpa": -4.6}, "thermal_conductivity": {"method": "Calculated by the harmonic theory of Allen and Feldman, in r²SCAN+rVV10 without spin, by our plane-wave PAW DFT code. That relaxed the cell's atoms again at its volume, to 0.003 eV/Å, and found its force constants by perturbation theory, at 500 eV and the k-point (¼, ¼, ¼). They were interpolated to 4×4×4 wavevectors. The long-ranged forces of the Born charges are left out in this cell, where the filled and empty levels at that k-point, which may be a defect's, lie within 0.5 eV, and the levels there are smeared by 0.05 eV. A mode's diffusivity sums its couplings to the others by the heat flux, and we gave that sum's delta function a Gaussian's standard deviation of 1.8 meV, which is four spacings of the lower half of the modes. The modes have Bose–Einstein statistics, and the structure is frozen at every temperature. Anharmonicity, the long free paths of sound waves, any electrons' heat and a film's interfaces are left out.", "known_error": "It failed its check, and can read far too low. For 17 films of silicon nitride, silicon and carbon at room temperature, it gave a median 0.7 of the measured value, and 0.4 to 1.0 for eight in ten. It told them apart no better than one constant does. Hydrogenated silicon came out at a third of the measured value, and a bulk diamond-like carbon at under a tenth. Three carbon films read 0.8 to 1.5 at room temperature, and 0.4 to 0.9 at 100 K.", "cautions": ["Some of these results are doubtful; see the notes after them."], "at_300_k_w_per_m_k": 1.28, "along_x_y_and_z_at_300_k_w_per_m_k": [1.38, 1.22, 1.24], "by_temperature_w_per_m_k": {"100 K": 0.478, "150 K": 0.776, "200 K": 1.0, "250 K": 1.16, "300 K": 1.28, "400 K": 1.43, "500 K": 1.51, "600 K": 1.56}, "notes_on_the_results": {"cautions": ["In this cell, halving or doubling the Gaussian changes the value at 100 K by 21%."]}}, "run_times": ["r²SCAN+rVV10 relaxation, perturbation theory and Allen–Feldman sums in our DFT code (103 atoms): 521 s on 16 vCPUs (AMD EPYC)."]}